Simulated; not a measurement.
{"formula": "RbBiBeS3", "space_group": "P2_1/m", "property": "relaxed structure and formation energy", "method": {"name": "r²SCAN+rVV10", "program": "dft"}, "notes": ["A learned potential took the relaxation's first steps, and DFT finished it. No distortion of lower symmetry was looked for, except any that an order of spins or orbitals brings, so the crystal may be unstable against one.", "The values with spin–orbit coupling rest on a further run, with no atom moved. All the others leave it out. In our tests on four compounds of Pb, formation energies lay 0.12 eV per atom below measured enthalpies on average without the coupling, and 0.03 below with it.", "The hull is built from a list of measured and predicted phases of these elements, in the same method. Most of those were relaxed by a learned potential and then loosely by DFT, which in a few left the potential's cell as it was.", "Without spin–orbit coupling, which lowers free atoms of Tl, Pb, Bi and Po, the cohesive energy is too high.", "A label such as S1 counts that element's sites, in the structure's order.", "Our list of phases has no other structure of this formula, so none was compared.", "Without spin–orbit coupling, the gap in r²SCAN+rVV10 of a compound of Pb, Bi or Po can be far wider than the real one, as it is in PbTe and Bi₂Te₃.", "With spin–orbit coupling a gap in r²SCAN+rVV10 is usually too narrow, so it needn't be nearer the real one than the gap without."], "values": {"formation_energy_eV_per_atom": -0.965, "energy_above_hull_meV_per_atom": 70, "cohesive_energy_eV_per_atom": 3.71, "band_gap_eV": 2.19, "gap_is_direct": false, "least_direct_gap_eV": 2.47, "density_g_per_cm3": 4.17, "volume_Å3_per_atom": 26.54, "magnetic_order": "none", "formation_energy_with_spin_orbit_eV_per_atom": -0.909, "band_gap_with_spin_orbit_eV": 1.67, "least_direct_gap_with_spin_orbit_eV": 1.82, "dimensions_of_bonding": 3, "is_polar": false, "nearest_neighbours_Å": {"Be–S": 2.1, "Bi–S": 2.62, "Rb–S": 3.31}, "neighbours": {"Rb": "7 S at 3.31 to 3.41 Å", "Bi": "6 S at 2.62 to 3.08 Å [BiS₆ octahedron, uneven bonds, angles 75 to 103°]", "Be": "4 S (2 at 2.10 and 2 at 2.26 Å) [BeS₄ tetrahedron, angles 102 to 118°]", "S1": "3 Be (1 at 2.10 and 2 at 2.26 Å), 1 Bi at 3.08 Å and 2 Rb at 3.36 Å", "S2": "1 Be at 2.10 Å, 2 Bi at 2.77 Å and 3 Rb (1 at 3.37 and 2 at 3.41 Å)", "S3": "3 Bi (1 at 2.62 and 2 at 2.86 Å) and 2 Rb at 3.31 Å"}, "shortest_distances_of_other_pairs_Å": {"Be–Be": 2.75, "Bi–Be": 3.49, "Rb–Be": 3.78, "Rb–Rb": 3.88, "Bi–Bi": 3.88}, "lowest_mixture_of_other_formulas": [{"formula": "RbBiS2", "space_group": "R-3m", "share_of_atoms": 0.667, "formation_energy_eV_per_atom": -0.934, "structure_is_from": "the Materials Project"}, {"formula": "BeS", "space_group": "F-43m", "share_of_atoms": 0.333, "formation_energy_eV_per_atom": -1.237, "structure_is_from": "the Materials Project"}], "energy_above_that_mixture_meV_per_atom": 70}, "structure": {"cell": {"a": 9.059, "b": 3.876, "c": 9.442, "beta": 106.13}, "sites": [["Rb", "2e", 0.2214, 0.25, 0.1766], ["Bi", "2e", 0.1491, 0.25, 0.6564], ["Be", "2e", 0.5981, 0.25, 0.0755], ["S", "2e", 0.4847, 0.25, 0.849], ["S", "2e", 0.839, 0.25, 0.1313], ["S", "2e", 0.8488, 0.25, 0.5656]], "relaxed_in": "r²SCAN+rVV10", "before_relaxation": {"source": "a calculated one from the Alexandria database", "space_group": "P2_1/m", "cell": {"a": 9.238, "b": 3.917, "c": 9.586, "beta": 107.04}, "sites": [["Rb", "2e", 0.2233, 0.25, 0.1806], ["Bi", "2e", 0.1496, 0.25, 0.6569], ["Be", "2e", 0.5965, 0.25, 0.0756], ["S", "2e", 0.4837, 0.25, 0.8504], ["S", "2e", 0.8344, 0.25, 0.1319], ["S", "2e", 0.8505, 0.25, 0.5639]]}}, "notes_on_the_results": {"notes": ["Through its 6 S, Bi shares edges with 4 Bi and 2 Be, and a corner with 1 Be. Through its 4 S, Be shares edges with 2 Bi and 2 Be, and corners with 1 Bi and 2 Be (Be–S–Be 118°). That count leaves out Rb.", "The formation energy is relative to bcc Rb, rhombohedral Bi, hcp Be and orthorhombic S₈.", "No moments survive from a start with parallel spins.", "The band gap is indirect, from a point near k = (0, 0.05, 0.5) to the zone-boundary point k = (0.5, 0, −0.5). The least direct gap lies at a point near k = (0.5, 0.14, −0.5). Here k is in the reciprocal axes of the conventional cell."], "on_the_method": {"known_error": "On compounds with a large volume per atom in our tests, it missed measured formation enthalpies by 0.06 eV per atom and volumes by 1.7% on average. Its competing phases and elements may have used any of our builds. Put on one zero, their energies agreed within 0.13 meV per atom in nine of ten, but about one magnetic run in fifty ended in another state."}}, "run_times": {"relaxation_and_ground_state": ["The learned potential PET-MAD, first guess at the structure, which DFT may not use (12 atoms): 10 s on 4 vCPUs (AMD EPYC).", "r²SCAN+rVV10 single point, 2 runs (12 atoms): 7 s (24 k-points) and 20 s (30 k-points, spin-polarised) on 4 vCPUs (Intel Xeon).", "r²SCAN+rVV10 single point (12 atoms, 120 k-points): 4 s on 16 vCPUs (Intel Xeon).", "r²SCAN+rVV10 relaxation (12 atoms, 30 k-points, 8 steps): 15 s on 16 vCPUs (Intel Xeon).", "r²SCAN+rVV10 single point with band energies, 2 runs (12 atoms, 30 k-points): 4 s (bands at 34 k-points) and 6 s (bands at 85 k-points) on 16 vCPUs.", "r²SCAN+rVV10 single point with band energies (12 atoms, 30 k-points, bands at 15 k-points): 17 s on 4 vCPUs (Intel Xeon).", "r²SCAN+rVV10+SOC single point with band energies, 2 runs (12 atoms, 24 k-points): 5 s (bands at 14 k-points) and 10 s (with a search for the band edges over many further k-points) on 16 vCPUs.", "Together these used 15 vCPU-minutes."]}}